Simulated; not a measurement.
{"subject": "Segregation of Zn in place of Ru to the Σ3 (111)[1-10] symmetric tilt boundary of RuAl (CsCl type)", "series": ["Guests in place of Ru at the Σ3 (111)[1-10] symmetric tilt boundary of RuAl (CsCl type), in which the guest changes", "Zn in place of Ru at the grain boundaries of RuAl (CsCl type), in which the boundary changes"], "method": "Plane-wave PAW r²SCAN, at a cutoff of 450 eV, with no spin–orbit coupling, zero-point energy or entropy. The periodic cell has 112 sites and one guest for every 0.62 nm² of the boundary, 8.4 Å from its images. Its size is fixed, and its second boundary, whose atoms are held, is 12.5 Å away. The learned potential PET-MAD proposed forms at the boundary from 24 starts. r²SCAN relaxed 2 of those forms, mostly the likeliest to be lowest. The perfect crystal, in a cell of 128 sites, was searched likewise. Throughout, the perfect crystal included, the guest replaces one Ru atom. It may prefer another sort of site, which isn't compared here. A guest beside a vacancy wasn't tried, and a large one may lie lower there. Relaxations ran to 0.015 eV/Å, looser than the program's default, on 6 k-points with a Gaussian smearing of 0.25 eV. Each energy is a single point on 39 k-points, at a smearing of 0.15 eV, with a search for lower electronic states, extrapolated to no smearing. In those the program solves a few k-points and interpolates to the rest, which isn't its default, and the search's trials take a coarser mesh. The other cells' meshes are about as dense. The other methods are such single points on r²SCAN's lowest structures, scaled to their own volume of RuAl: PBEsol (360 eV, lengths × 0.9975) and RPBE (360 eV, lengths × 1.0131). Neighbours are an element's atoms up to 1.25 times as far as its nearest. A segregation energy is a form's energy less that of the guest's lowest form in the perfect crystal, so a negative one means that the boundary binds it. Whether the guest would dissolve or precipitate isn't tested.", "known_errors": "In our tests on 6 cases in conducting compounds, twice the area moved the lowest segregation energy by 0.03 eV on average (3% of the mean size, and at most 0.05 eV), and the change in the work of separation by 0.02 eV on average (2% of the mean size, and at most 0.03 eV). Harder searches on other potentials found a form over 0.05 eV lower, in the bulk or at the boundary, in 1 of 20 random cases, and on the faces in 1 of 20. The wider cells were of NiAl, RuAl and TiN, the searches were in those, ZrN and TaN, and neither had a silicide or an antisite.", "lab_check": "Too few measurements could be compared to pass or fail our segregation energies in conducting compounds. Against the only one, a loosely measured free energy in NiAl, r²SCAN bound the guest too strongly, by 438% of the measured size.", "clean_boundary": {"method": "r²SCAN", "crystal": "CsCl type", "sigma": 3, "disorientation_deg": 60.0, "energy_J_m2": 1.557, "excess_volume_A": 0.43, "work_of_separation_J_m2": 4.41, "roomiest_hole_radius_A": 2.08, "roomiest_hole_radius_in_the_bulk_A": 1.67, "repeat_in_coincidence_cells": 1, "found_by": "A search of 1,140 trials on interatomic potentials, ranked by the learned PET-MAD, varied the grains' slide, the boundary's number of atoms and its repeat, at the crystal's composition. r²SCAN relaxed the lowest candidates, and this is the lowest of those that ended soundly, or the simplest that ties with it."}, "in_the_perfect_crystal": [{"form": "in place of Ru", "r²SCAN": {"site_without_the_guest": {"neighbours": "8 Al at a mean 2.58 Å and 6 Ru at a mean 2.98 Å", "Voronoi_volume_A3": 13.3}, "guest_to_neighbours_A": {"Al": [2.69, 2.69, 2.69, 2.69, 2.69, 2.69, 2.69, 2.69], "Ru": [2.91, 2.91, 2.91, 2.91, 2.91, 2.91]}, "guest_Voronoi_volume_A3": 14.2, "largest_move_of_the_host_A": 0.11, "guest_Bader_charge_e": -0.4}}], "at_the_boundary": [{"form": "in place of Ru, 1.2 Å from the plane", "such_places_per_nm2": 12.98, "r²SCAN": {"site_without_the_guest": {"neighbours": "4 Ru at a mean 2.70 Å and 7 Al at a mean 2.63 Å", "Voronoi_volume_A3": 13.6}, "guest_to_neighbours_A": {"Ru": [2.46, 2.76, 2.76, 2.76], "Al": [2.52, 2.61, 2.61, 2.61, 2.68, 2.68, 2.68]}, "guest_Voronoi_volume_A3": 13.7, "largest_move_of_the_host_A": 0.09, "guest_Bader_charge_e": -0.51, "segregation_energy_eV": -0.08}}, {"form": "in place of Ru, 2.6 Å from the plane", "such_places_per_nm2": 12.98, "r²SCAN": {"site_without_the_guest": {"neighbours": "8 Al at a mean 2.62 Å and 6 Ru at a mean 2.96 Å", "Voronoi_volume_A3": 13.5}, "guest_to_neighbours_A": {"Al": [2.66, 2.66, 2.66, 2.72, 2.72, 2.72, 2.72, 2.83], "Ru": [2.86, 2.86, 2.87, 2.88, 2.88, 2.88]}, "guest_Voronoi_volume_A3": 14.2, "largest_move_of_the_host_A": 0.16, "guest_Bader_charge_e": -0.2, "segregation_energy_eV": 0.17}}], "lowest_form": {"segregation_energy_eV": {"r²SCAN": -0.08, "PBEsol": -0.22, "RPBE": -0.12}, "agreement": "The methods agree on the sign. In r²SCAN, PBEsol and RPBE the boundary binds the guest. They span 0.14 eV, or 64% of the largest."}, "cohesion": {"method": "The cell is parted at a weak cut, though not the weakest, by 13 Å of vacuum, with a dipole correction, and relaxed. The change in the work of separation is the guest's energy on the faces less that in its lowest form at the boundary (Rice and Wang's measure), so a positive one strengthens it and a negative one embrittles it. This is ideal brittle parting, with no plasticity, and it matters only as far as the guest gathers there. r²SCAN relaxed 3 of the potential's forms on the faces.", "lab_check": "Too few measurements could be compared to pass or fail our changes to cohesion in conducting compounds. r²SCAN had the right sign for 0 of 2 guests that mechanical tests find to strengthen NiAl's boundaries, or for 2 of 2 with the guest left where the cut finds it. No other compound was checked.", "doubts": ["Some of these results are doubtful; see the notes after them."], "with_the_guest_in_its_lowest_form_on_or_just_under_either_face": {"form": "in place of Ru, in the outermost plane of a face that ends in Ru", "r²SCAN": {"site_without_the_guest": {"neighbours": "4 Al at a mean 2.52 Å and 3 Ru at a mean 2.81 Å"}, "guest_to_neighbours_A": {"Al": [2.55, 2.59, 2.59, 2.59], "Ru": [2.81, 2.81, 2.82]}, "largest_move_of_the_host_A": 0.13, "guest_Bader_charge_e": -0.29, "change_in_work_function_eV": -0.06, "segregation_energy_eV": -1.72}, "change_in_work_of_separation_eV_per_guest": {"r²SCAN": -1.64, "PBEsol": -1.95, "RPBE": -1.77}, "at_this_coverage": {"r²SCAN": {"J_m2": -0.43, "percent_of_the_clean_work": -9.7}}, "agreement": "The methods agree on the sign. In r²SCAN, PBEsol and RPBE it lowers the work of this parting, which may not be the easiest. They span 0.31 eV, or 16% of the largest."}, "with_the_guest_left_where_that_cut_finds_it": "the same form", "notes_on_the_results": {"doubts": ["A form on the faces that relaxed about 0.5 eV lower isn't counted, since in it the guest and another defect lie apart.", "In r²SCAN, PBEsol and RPBE, on the faces, the cell without the guest is magnetic, and the guest can change its moments.", "So its faces are metastable, and the value of a guest that disturbs them is unsure by up to about 0.8 eV."]}}, "structure": {"about": "The lowest form at the boundary, relaxed in r²SCAN, in Å, from the guest outwards. The boundary is normal to z.", "cell": [[8.437, 0.0, 0.0], [4.219, 7.307, 0.0], [0.0, 0.0, 24.968]], "atoms": "Zn 0.00 0.00 0.00; Ru 0.00 0.00 2.46; Al 0.00 0.00 -2.52; Al -2.16 1.25 -0.75; Al 2.17 1.25 -0.75; Al 0.00 -2.50 -0.75; Al -2.04 -1.18 1.28; Al 0.00 2.36 1.28; Al 2.04 -1.18 1.28; Ru 0.00 2.41 -1.35; Ru 2.09 -1.20 -1.35; Ru -2.09 -1.21 -1.35; Al -2.10 1.21 3.20; Al 2.10 1.21 3.20; Al 0.00 -2.43 3.20; Ru -2.10 1.21 -3.26; Ru 2.10 1.21 -3.26; Ru 0.00 -2.43 -3.26; Ru -4.22 -0.01 0.10; Ru -2.12 -3.65 0.11; Ru 0.00 2.46 3.89; Ru 2.13 -1.23 3.90; Ru -2.13 -1.23 3.90; Al 0.00 2.43 -4.12; Al 2.11 -1.22 -4.12; Al -2.11 -1.22 -4.12; Ru 2.11 3.65 2.42; Ru 4.22 0.00 2.42; Al 2.11 3.65 -2.50; Al 4.22 0.00 -2.50; Al -4.22 -2.44 -0.71; Al 0.00 0.00 4.99; Ru 0.00 0.00 -5.01; Al 4.22 2.44 1.21; Ru 4.22 2.44 -1.44; Al -4.22 -2.44 3.22; Ru -4.22 -2.44 -3.25; Ru 4.22 2.44 3.85; Ru 2.11 1.22 5.74; Ru -2.11 1.22 5.74; Ru 0.00 -2.44 5.74; Al -2.11 1.22 -5.88; Al 2.11 1.22 -5.88; Al 0.00 -2.44 -5.88; Al 4.22 2.43 -4.13; Ru -4.22 -0.01 -5.00; Ru -2.12 -3.65 -5.00; Al 2.11 3.65 5.01; Al -4.22 0.00 5.01; Al -2.11 3.65 5.01; Al 0.00 2.43 6.61; Al -2.11 -1.22 6.61; Al 2.11 -1.22 6.61; Ru 0.00 2.43 -6.75; Ru -2.11 -1.22 -6.75; Ru 2.11 -1.22 -6.75; Ru -6.32 -3.65 0.11; Ru 0.00 0.00 7.49; Al 0.00 0.00 -7.49; Ru -4.22 -2.44 5.76; Al -4.22 -2.44 -5.88; Ru 6.32 3.65 2.42; Al 6.33 3.65 -2.50; Al 4.22 2.43 6.61; Ru 4.22 2.43 -6.75; Al -2.11 3.65 -7.49; Al 2.11 3.65 -7.49; Al -4.22 0.00 -7.49; Ru 2.11 3.65 7.49; Ru -2.11 3.65 7.50; Ru -4.22 0.00 7.49; Al -2.11 1.21 8.37; Al 2.11 1.21 8.37; Al 0.00 -2.44 8.37; Ru -6.32 -3.65 -5.00; Ru 2.11 1.21 -8.62; Ru -2.11 1.21 -8.62; Ru 0.00 -2.44 -8.62; Ru 0.00 2.43 9.24; Ru 2.11 -1.22 9.24; Ru -2.11 -1.22 9.24; Al 0.00 2.43 -9.28; Al 2.11 -1.22 -9.28; Al -2.11 -1.22 -9.28; Al -4.22 -2.44 8.38; Ru -4.22 -2.44 -8.63; Al 0.00 0.00 9.98; Ru 0.00 0.00 -10.08; Ru 4.22 2.43 9.24; Al 4.22 2.43 -9.28; Al 2.11 3.65 9.98; Al -2.11 3.65 9.98; Al -4.22 0.00 9.98; Ru 2.11 3.65 -10.08; Ru -2.11 3.65 -10.08; Ru -4.22 0.00 -10.08; Ru -2.11 1.21 11.11; Ru 2.11 1.21 11.11; Ru 0.00 -2.44 11.11; Al 2.11 1.22 -11.24; Al -2.11 1.22 -11.24; Al 0.00 -2.44 -11.24; Al 0.00 2.43 11.77; Al 2.11 -1.22 11.77; Al -2.11 -1.22 11.77; Ru -4.22 -2.44 11.12; Al -4.22 -2.44 -11.24; Ru 0.00 0.00 -12.40; Al 4.22 2.43 11.77; Ru 2.11 3.65 -12.40; Ru -2.11 3.65 -12.40; Ru -4.22 0.00 -12.40"}, "run_times": ["relaxations with the learned potential PET-MAD, which propose the guest's sites, 3 runs (112 to 128 atoms): 55 to 102 s each on 16 vCPUs (AMD EPYC, Intel Xeon).", "r²SCAN relaxation, 11 runs (112 to 128 atoms): 88 to 2,575 s each on 8 vCPUs (AMD EPYC, AMD EPYC 9755, Intel Xeon).", "r²SCAN single point, with a search for lower electronic states, in the DFT code, 2 runs (112 to 128 atoms): 162 to 1,603 s each on 16 vCPUs (AMD EPYC, Intel Xeon).", "r²SCAN single point, with a search for lower electronic states, in the DFT code, 2 runs (112 to 128 atoms): 41 to 79 s each on one H200.", "PBEsol stresses of the perfect crystal, for its lattice, in the DFT code (2 atoms): 5 s on 16 vCPUs (AMD EPYC).", "PBEsol single point, with a search for lower electronic states, in the DFT code (128 atoms): 17 s on one H100.", "PBEsol single point, with a search for lower electronic states, in the DFT code, 2 runs (112 to 128 atoms): 17 to 33 s each on one H200.", "RPBE stresses of the perfect crystal, for its lattice, in the DFT code (2 atoms): 5 s on 16 vCPUs (AMD EPYC).", "RPBE single point, with a search for lower electronic states, in the DFT code, 2 runs (112 to 128 atoms): 24 to 56 s each on one H200.", "RPBE single point, with a search for lower electronic states, in the DFT code (128 atoms): 21 s on one H100.", "r²SCAN single point, with a search for lower electronic states, in the DFT code, 3 runs (112 atoms): 642 to 793 s each on 8 vCPUs (AMD EPYC, AMD EPYC 9755).", "PBEsol single point, with a search for lower electronic states, in the DFT code, 2 runs (112 atoms): 312 to 886 s each on 8 vCPUs (AMD EPYC, Intel Xeon).", "RPBE single point, with a search for lower electronic states, in the DFT code, 2 runs (112 atoms): 357 to 914 s each on 8 vCPUs (AMD EPYC, Intel Xeon).", "PBEsol single point, with a search for lower electronic states, in the DFT code (112 atoms): 921 s on 16 vCPUs (Intel Xeon).", "RPBE single point, with a search for lower electronic states, in the DFT code (112 atoms): 431 s on 16 vCPUs (AMD EPYC)."]}